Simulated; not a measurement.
{"material": "amorphous Ti₀.₉Si₀.₁O₂ on Si₃Ge", "family": "amorphous insulators on silicon, germanium and other cubic channels", "design": {"channel": "Si3Ge", "host": "Ti", "guest": "Si", "share": 0.1, "nitrogen": 0}, "what": "one cell of amorphous Ti₀.₉Si₀.₁O₂", "formula": "Ti32O72Si4", "method": "Quenched from the melt with the learned potential PET-MAD, which also gave the vibrations, and relaxed with its cell in r²SCAN (our DFT code). The gap with vibrations is from one snapshot, so its difference from the gap at rest is noisy. A gap is at Γ. It passes over one filled level for every 20 anions, and up to as many empty ones that are spread over fewer than ten atoms. The number of empty levels that are passed over is 0 in r²SCAN, 0 in HSE06, and in dielectric-dependent PBE0 0 at rest and 2 in the snapshot. So those four gaps may not all end on the same level. With no empty level passed over in each, and the same filled ones, the gaps would be 3.48, 4.66, 5.30 and 4.75 eV. Our DFT code is version 0.2.0, and VASP is version 6.6.1, in our patched build r10. PET-MAD gives forces in two ways, as the gradient of its energy and by a quicker direct prediction, which needn't agree with it. This cell was quenched with the gradient, and the glasses in the method's own check against measurements with the direct forces. The optical permittivity is from r²SCAN in VASP.", "check_against_measurements": {"summary": "This method failed its check, against internal photoemission from one group on 12 channels and photoemission from seven groups on silicon. Between channels, a change in the insulator's conduction edge over the channel's valence edge was 0.68 eV off (root mean square), where 0.5 was allowed and predicting no change gives 0.70. A change of insulator was 0.69 eV off for electrons, against 0.64, and 0.87 for holes, against 0.92. Without silica, both were about twice as far off as predicting no change. Against internal photoemission, the conduction edges of insulators other than silica lay 0.5 eV too low on silicon, on average, and 0.5 eV too high on germanium. Barriers for holes were 0.7 eV too high on average, and Al₂O₃'s and HfO₂'s on silicon 0.9 to 2.3 eV too high. Nine of the alloy channels weren't compared, SiGe among them. The channel's gap, which the barrier for electrons subtracts, is unchecked, as are the density, the permittivity and the bonds.", "properties": {}}, "caveats": ["By our own rule, a cell is partly crystallised if its cations' strongest Bragg peak is over half a perfect crystal's. Glassy ones have 0.15 to 0.4 of it, and some lie between.", "The hybrid's gaps of these glasses can miss those of real films by about 2 eV either way. Silica's is 9.9 eV against a measured 8.9 (Afanas'ev and Stesmans, 2000)."], "quench_ps": 13.8, "partly_crystallised": false, "density_g_cm3": 3.074, "optical_permittivity_zz": 4.223, "gap_ev": {"r2scan": 3.483, "hse06": 4.663, "dielectric_dependent_pbe0": 5.302, "dielectric_dependent_pbe0_with_vibrations": 4.926}, "cations": {"Si": {"anions_around": 4.0, "median_bond_angstrom": 1.626}, "Ti": {"anions_around": 5.219, "median_bond_angstrom": 1.903}}, "largest_force_left_ev_angstrom": 0.037, "structure_from_learned_potential": {"lattice_angstrom": [[11.507, 0.0, 0.0], [0.0, 11.507, 0.0], [0.0, 0.0, 11.507]], "sites_fractional": [["O", 0.8793, 0.5726, 0.9926], ["Ti", 0.145, 0.3233, 0.9012], ["O", 0.897, 0.1257, 0.9164], ["O", 0.5876, 0.0712, 0.7436], ["Ti", 0.8179, 0.3536, 0.6447], ["Ti", 0.258, 0.266, 0.1385], ["O", 0.5214, 0.7091, 0.6367], ["O", 0.3495, 0.3892, 0.4349], ["Ti", 0.5971, 0.122, 0.8903], ["O", 0.2836, 0.5777, 0.3449], ["O", 0.7714, 0.4937, 0.3748], ["O", 0.5097, 0.2737, 0.8708], ["Ti", 0.9912, 0.0508, 0.2843], ["O", 0.1098, 0.9816, 0.2132], ["O", 0.852, 0.0187, 0.1778], ["O", 0.9425, 0.4459, 0.2308], ["Ti", 0.8426, 0.9944, 0.0166], ["Ti", 0.4651, 0.0664, 0.6387], ["O", 0.6833, 0.8228, 0.8461], ["O", 0.9735, 0.7442, 0.5503], ["O", 0.4669, 0.452, 0.6459], ["O", 0.9238, 0.2911, 0.4777], ["O", 0.2883, 0.1239, 0.5396], ["O", 0.6472, 0.0826, 0.3073], ["O", 0.4679, 0.0669, 0.9566], ["Ti", 0.5055, 0.1372, 0.2634], ["Ti", 0.0061, 0.59, 0.8948], ["O", 0.5485, 0.4668, 0.4038], ["O", 0.9136, 0.7346, 0.8216], ["O", 0.4274, 0.8351, 0.9487], ["O", 0.0651, 0.1778, 0.6259], ["O", 0.9006, 0.3535, 0.0316], ["O", 0.312, 0.6247, 0.0113], ["Ti", 0.5637, 0.7528, 0.9179], ["Ti", 0.2728, 0.7507, 0.92], ["Ti", 0.6124, 0.8105, 0.5574], ["O", 0.6911, 0.845, 0.2287], ["O", 0.6297, 0.7042, 0.4357], ["O", 0.9517, 0.2011, 0.2343], ["O", 0.156, 0.3125, 0.465], ["Ti", 0.4117, 0.3318, 0.7663], ["O", 0.1097, 0.243, 0.0407], ["Ti", 0.7483, 0.9626, 0.3103], ["O", 0.0302, 0.5678, 0.7402], ["O", 0.1077, 0.47, 0.9397], ["O", 0.4625, 0.2383, 0.6352], ["O", 0.6755, 0.3464, 0.5738], ["O", 0.8323, 0.8286, 0.0467], ["Ti", 0.8337, 0.4997, 0.1222], ["Si", 0.7392, 0.7601, 0.1265], ["O", 0.455, 0.0008, 0.1888], ["Ti", 0.3127, 0.2284, 0.4232], ["Ti", 0.01, 0.3128, 0.1529], ["Ti", 0.0232, 0.5968, 0.5872], ["O", 0.7034, 0.4138, 0.1315], ["O", 0.5322, 0.2374, 0.1459], ["Ti", 0.41, 0.4969, 0.3], ["Ti", 0.389, 0.9734, 0.051], ["O", 0.2546, 0.0794, 0.0658], ["Ti", 0.0376, 0.8484, 0.8767], ["O", 0.5191, 0.4672, 0.0119], ["O", 0.2471, 0.8697, 0.0547], ["Ti", 0.6436, 0.5901, 0.3345], ["Ti", 0.3657, 0.4777, 0.0056], ["O", 0.7281, 0.9046, 0.4616], ["O", 0.6974, 0.0246, 0.9803], ["O", 0.0397, 0.9553, 0.0035], ["Ti", 0.9547, 0.0953, 0.7483], ["Ti", 0.5275, 0.3562, 0.5257], ["O", 0.5481, 0.6175, 0.843], ["O", 0.8412, 0.2051, 0.7065], ["Si", 0.1566, 0.9753, 0.0817], ["O", 0.7683, 0.8153, 0.6485], ["O", 0.9108, 0.9431, 0.3745], ["O", 0.5153, 0.9382, 0.557], ["Ti", 0.4436, 0.6004, 0.7291], ["Ti", 0.8592, 0.2847, 0.8931], ["O", 0.323, 0.1808, 0.27], ["Si", 0.8088, 0.8226, 0.7852], ["Ti", 0.2148, 0.1239, 0.6979], ["Ti", 0.9096, 0.4411, 0.4045], ["O", 0.346, 0.0353, 0.7323], ["O", 0.0943, 0.7104, 0.9532], ["O", 0.7721, 0.6396, 0.1982], ["O", 0.366, 0.4703, 0.835], ["Ti", 0.2003, 0.4837, 0.443], ["O", 0.8854, 0.9389, 0.8258], ["O", 0.2542, 0.2639, 0.7708], ["Ti", 0.8832, 0.8776, 0.5291], ["O", 0.4818, 0.2143, 0.4158], ["O", 0.5153, 0.5996, 0.2411], ["O", 0.7035, 0.25, 0.9478], ["O", 0.2981, 0.3247, 0.9899], ["Si", 0.0488, 0.2234, 0.4942], ["O", 0.8959, 0.4869, 0.5724], ["O", 0.6261, 0.7201, 0.0532], ["O", 0.0159, 0.2824, 0.8257], ["O", 0.1878, 0.5577, 0.5751], ["O", 0.1542, 0.3394, 0.2273], ["O", 0.0422, 0.5311, 0.4191], ["O", 0.1739, 0.8489, 0.8169], ["Ti", 0.6006, 0.3373, 0.0419], ["O", 0.9325, 0.9903, 0.6184], ["O", 0.3586, 0.4128, 0.1724], ["O", 0.8104, 0.4067, 0.7893], ["O", 0.0661, 0.1148, 0.4084], ["O", 0.3264, 0.6901, 0.7847], ["O", 0.1058, 0.0573, 0.7922]]}, "structure_after_r2scan": {"lattice_angstrom": [[11.434, 0.113, -0.127], [0.113, 11.548, 0.145], [-0.127, 0.145, 11.444]], "sites_fractional": [["O", 0.8822, 0.5716, 0.9947], ["Ti", 0.146, 0.3265, 0.8987], ["O", 0.9001, 0.1256, 0.9152], ["O", 0.5832, 0.0797, 0.7416], ["Ti", 0.8137, 0.3541, 0.6477], ["Ti", 0.2592, 0.2603, 0.1349], ["O", 0.5245, 0.7104, 0.6337], ["O", 0.3492, 0.3875, 0.4322], ["Ti", 0.5942, 0.1257, 0.8888], ["O", 0.2787, 0.579, 0.3462], ["O", 0.7681, 0.4949, 0.3752], ["O", 0.5119, 0.2812, 0.8685], ["Ti", 0.9972, 0.0458, 0.2862], ["O", 0.117, 0.9747, 0.2181], ["O", 0.8569, 0.0134, 0.177], ["O", 0.9408, 0.4396, 0.2333], ["Ti", 0.8444, 0.9941, 0.0149], ["Ti", 0.4577, 0.0696, 0.6337], ["O", 0.6776, 0.8249, 0.8447], ["O", 0.9716, 0.7369, 0.5505], ["O", 0.4668, 0.4558, 0.6445], ["O", 0.9249, 0.2865, 0.4649], ["O", 0.2958, 0.1216, 0.5417], ["O", 0.6547, 0.0844, 0.3077], ["O", 0.4628, 0.0748, 0.9543], ["Ti", 0.5087, 0.1368, 0.2647], ["Ti", 0.01, 0.5874, 0.9011], ["O", 0.5437, 0.4703, 0.4007], ["O", 0.9115, 0.7331, 0.8254], ["O", 0.4291, 0.8406, 0.9492], ["O", 0.0636, 0.1745, 0.6246], ["O", 0.8985, 0.3541, 0.0319], ["O", 0.3158, 0.6299, 0.0096], ["Ti", 0.5598, 0.7494, 0.9121], ["Ti", 0.2774, 0.7582, 0.9192], ["Ti", 0.6117, 0.8126, 0.5543], ["O", 0.6924, 0.8474, 0.222], ["O", 0.6243, 0.7067, 0.4312], ["O", 0.9546, 0.1935, 0.2282], ["O", 0.1579, 0.3104, 0.4671], ["Ti", 0.4078, 0.3386, 0.7638], ["O", 0.11, 0.2441, 0.0383], ["Ti", 0.7528, 0.9608, 0.306], ["O", 0.0296, 0.5646, 0.7456], ["O", 0.1211, 0.4725, 0.9493], ["O", 0.4546, 0.245, 0.6337], ["O", 0.6732, 0.3453, 0.5702], ["O", 0.8357, 0.8267, 0.0442], ["Ti", 0.8308, 0.4998, 0.124], ["Si", 0.741, 0.7609, 0.1234], ["O", 0.4627, 0.0021, 0.1878], ["Ti", 0.3149, 0.2269, 0.4217], ["Ti", 0.0113, 0.3103, 0.1532], ["Ti", 0.0242, 0.5896, 0.5902], ["O", 0.6999, 0.4162, 0.1301], ["O", 0.5302, 0.2386, 0.1454], ["Ti", 0.4057, 0.501, 0.2957], ["Ti", 0.3932, 0.9758, 0.0503], ["O", 0.254, 0.0792, 0.069], ["Ti", 0.0321, 0.8411, 0.8887], ["O", 0.5107, 0.4676, 0.0098], ["O", 0.2511, 0.8709, 0.0551], ["Ti", 0.6374, 0.5931, 0.3332], ["Ti", 0.3567, 0.4781, 0.0042], ["O", 0.7308, 0.8987, 0.4579], ["O", 0.6968, 0.0248, 0.9791], ["O", 0.0394, 0.955, 0.0074], ["Ti", 0.9535, 0.0903, 0.7473], ["Ti", 0.5224, 0.3574, 0.5251], ["O", 0.5578, 0.6118, 0.8387], ["O", 0.843, 0.2038, 0.704], ["Si", 0.1588, 0.974, 0.0848], ["O", 0.7672, 0.8164, 0.6502], ["O", 0.9146, 0.9427, 0.379], ["O", 0.5152, 0.9422, 0.5567], ["Ti", 0.4472, 0.6023, 0.728], ["Ti", 0.8574, 0.2843, 0.8954], ["O", 0.3275, 0.1758, 0.2703], ["Si", 0.8052, 0.8232, 0.7886], ["Ti", 0.2143, 0.1255, 0.704], ["Ti", 0.9083, 0.4399, 0.4047], ["O", 0.3467, 0.0337, 0.7359], ["O", 0.0956, 0.7066, 0.9618], ["O", 0.7742, 0.6399, 0.1978], ["O", 0.3587, 0.476, 0.8301], ["Ti", 0.2004, 0.4826, 0.4453], ["O", 0.8811, 0.9379, 0.8312], ["O", 0.2515, 0.2677, 0.7686], ["Ti", 0.8844, 0.8738, 0.5317], ["O", 0.4848, 0.2131, 0.4173], ["O", 0.5086, 0.6038, 0.2348], ["O", 0.7035, 0.2479, 0.953], ["O", 0.3027, 0.319, 0.9881], ["Si", 0.0512, 0.2207, 0.4905], ["O", 0.8998, 0.4781, 0.5753], ["O", 0.628, 0.7199, 0.0484], ["O", 0.0106, 0.3013, 0.826], ["O", 0.1894, 0.5517, 0.58], ["O", 0.1566, 0.3318, 0.2274], ["O", 0.0413, 0.5295, 0.4201], ["O", 0.1638, 0.8493, 0.8191], ["Ti", 0.5981, 0.338, 0.04], ["O", 0.9363, 0.9828, 0.6243], ["O", 0.3525, 0.4158, 0.171], ["O", 0.7945, 0.4035, 0.7902], ["O", 0.0744, 0.1121, 0.4084], ["O", 0.339, 0.7033, 0.7855], ["O", 0.108, 0.068, 0.8028]]}, "run_times": ["r²SCAN and HSE06 on the channel's crystal in our DFT code (8 atoms): 120 s on 16 vCPUs (Intel Xeon).", "melt and quench of the insulator on the channel with PET-MAD, 10 runs (224 atoms): 777 to 1,998 s each on 16 vCPUs (AMD EPYC, Intel Xeon).", "r²SCAN relaxation of the stack in our DFT code, 10 runs (224 atoms): 154 to 647 s each on 16 vCPUs (AMD EPYC, Intel Xeon).", "melt, quench and vibrations of the glass with PET-MAD, on its energy's gradient, 6 runs (108 atoms): 4,303 to 5,772 s each on 4 vCPUs (AMD EPYC).", "r²SCAN relaxation of the glass in our DFT code, 6 runs (108 atoms): 199 to 371 s each on 16 vCPUs (AMD EPYC, Intel Xeon).", "levels of the glass in our DFT code, once with HSE06 and twice with dielectric-dependent PBE0, 6 runs (108 atoms): 349 to 1,099 s each on 16 vCPUs (AMD EPYC, Intel Xeon)."]}